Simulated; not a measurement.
{"formula": "Ti5Rh4Au", "space_group": "Pmmm", "property": "relaxed structure and formation energy", "method": {"name": "r²SCAN", "program": "dft", "known_error": "On alloys and other crystals with few anions or none in our tests, it missed measured formation enthalpies by 0.05 eV per atom and volumes by 1.5% on average. Its competing phases and elements may have used any of our builds. Put on one zero, their energies agreed within 0.13 meV per atom in nine of ten, but about one magnetic run in fifty ended in another state."}, "notes": ["The hull is built from a list of measured and predicted phases of these elements, in the same method. Most of those were relaxed by a learned potential and then loosely by DFT, which in a few left the potential's cell as it was.", "In our tests the cohesive energies of 22 transition metals missed by 0.4 eV per atom on average, and a compound carries its elements' errors in proportion.", "The states at the Fermi level are averaged over about 0.1 eV.", "A label such as Ti1 counts that element's sites, in the structure's order.", "The formation energy is relative to ω-Ti (lower in r²SCAN than its usual form), fcc Rh and fcc Au.", "Our list of phases has no other structure of this formula, so none was compared.", "r²SCAN can give a metal moments that are too large, or that the real one lacks, and can choose the wrong order."], "caution": "Some of these results are doubtful; see the notes after them.", "values": {"formation_energy_eV_per_atom": -0.722, "energy_above_hull_meV_per_atom": 25, "cohesive_energy_eV_per_atom": 5.58, "band_gap_eV": 0.0, "states_at_fermi_level_per_eV_per_atom": 0.81, "unenhanced_sommerfeld_coefficient_mJ_per_K2_per_mol_of_atoms": 1.92, "density_g_per_cm3": 9.27, "volume_Å3_per_atom": 15.18, "magnetic_order": "antiferromagnetic", "kind_of_order_is_decided_in_this_method": false, "net_moment_μB_per_formula_unit": 0.0, "formation_energy_with_spin_orbit_eV_per_atom": -0.728, "band_gap_with_spin_orbit_eV": 0.0, "states_at_fermi_level_with_spin_orbit_per_eV_per_atom": 0.82, "dimensions_of_bonding": 3, "is_polar": false, "nearest_neighbours_Å": {"Ti–Rh": 2.62, "Ti–Au": 2.83}, "neighbours": {"Ti1": "8 Rh (4 at 2.65 and 4 at 2.75 Å) and 6 Ti at 2.76 to 3.38 Å", "Ti2": "4 Rh (2 at 2.69 and 2 at 2.75 Å), 5 Ti at 2.81 to 3.39 Å and 4 Au (2 at 2.83 and 2 at 2.91 Å)", "Ti3": "8 Rh at 2.62 to 2.74 Å and 6 Ti at 2.81 to 3.39 Å", "Rh1, Rh2 and Rh3": "8 Ti at 2.62 to 2.75 Å and 5 Rh at 2.94 to 3.09 Å", "Rh4": "8 Ti (4 at 2.68 and 4 at 2.69 Å) and 4 Rh (2 at 2.94 and 2 at 2.97 Å) [cuboctahedron]", "Au1": "8 Ti at 2.83 Å and 4 Au (2 at 2.94 and 2 at 2.96 Å) [cuboctahedron]", "Au2": "8 Ti at 2.91 Å and 4 Au (2 at 2.94 and 2 at 2.96 Å) [cuboctahedron]"}, "shortest_distances_of_other_pairs_Å": {"Rh–Au": 3.61}, "lowest_mixture_of_other_formulas": [{"formula": "TiRh", "space_group": "Cmcm", "share_of_atoms": 0.8, "formation_energy_eV_per_atom": -0.814, "structure_is_by_analogy": true}, {"formula": "TiAu", "space_group": "Pmma", "share_of_atoms": 0.2, "formation_energy_eV_per_atom": -0.478, "structure_is_from": "the Materials Project"}], "energy_above_that_mixture_meV_per_atom": 25}, "structure": {"cell": {"a": 2.937, "b": 5.915, "c": 17.481}, "sites": [["Ti", "2m", 0, 0.2336, 0], ["Ti", "4u", 0, 0.2374, 0.3871], ["Ti", "4u", 0, 0.2627, 0.1933], ["Rh", "2s", 0.5, 0, 0.1068], ["Rh", "2s", 0.5, 0, 0.2809], ["Rh", "2t", 0.5, 0.5, 0.0884], ["Rh", "2t", 0.5, 0.5, 0.2936], ["Au", "1d", 0.5, 0, 0.5], ["Au", "1h", 0.5, 0.5, 0.5]], "relaxed_in": "r²SCAN", "before_relaxation": {"source": "a calculated one from the Alexandria database", "space_group": "P4/mmm", "cell": {"a": 3.111, "c": 16.02}, "sites": [["Ti", "1a", 0, 0, 0], ["Ti", "2g", 0, 0, 0.1937], ["Ti", "2g", 0, 0, 0.3868], ["Rh", "2h", 0.5, 0.5, 0.0953], ["Rh", "2h", 0.5, 0.5, 0.2872], ["Au", "1d", 0.5, 0.5, 0.5]]}}, "notes_on_the_results": {"notes": ["DFT reaches this structure both by itself and after a learned potential has taken the relaxation's first steps. No distortion of lower symmetry was looked for, except any that an order of spins or orbitals brings, so the crystal may be unstable against one.", "The values with spin–orbit coupling rest on a further run, with no atom moved and the spins started along c. All the others leave it out. The coupling's change in the states at the Fermi level is only rough, above all near a band's edge, since its tetrahedra aren't corrected for the bands' curvature.", "The crystal's relaxation began in space group P4/mmm with 10 atoms in the primitive cell, and didn't keep that symmetry.", "The magnetic order is undecided, since the lowest states are too close to rank with confidence.", "The pattern of the opposed spins is in doubt, since the order that was lowest in rougher runs seems to lack a change of structure by which the ground state gained.", "Against the structure on which the magnetic orders were first compared, the lowest one's relaxation shifts atoms by up to 0.25 Å."]}, "run_times": {"relaxation_and_ground_state": ["The learned potential PET-MAD, first guess at the structure, which DFT may not use (10 atoms): 10 s on 4 vCPUs (AMD EPYC).", "r²SCAN single point, 15 runs (10 atoms): from 10 s (196 k-points, light settings) to 65 s (576 k-points, spin-polarised) on 4 vCPUs (AMD EPYC), summing to 5.8 min.", "r²SCAN single point, 7 runs (spin-polarised): from 15 s (20 atoms, 144 k-points, light settings) to 2.4 min (40 atoms, 144 k-points) on 16 vCPUs (AMD EPYC), summing to 5.5 min.", "r²SCAN relaxation, 2 runs (spin-polarised): 20 s (10 atoms, 324 k-points, 6 steps) and 4.9 min (40 atoms, 84 k-points, 9 steps) on 16 vCPUs (AMD EPYC).", "r²SCAN relaxation, 2 runs (10 atoms, 98 k-points, spin-polarised): 19 s (2 steps) and 47 s (8 steps) on 4 vCPUs (AMD EPYC).", "r²SCAN single point, 6 runs (20 atoms, spin-polarised, light settings): from 28 s (128 k-points) to 2.5 min (98 k-points) on 16 vCPUs (AMD EPYC), summing to 6.7 min.", "r²SCAN single point, 2 runs (20 atoms, 98 k-points, spin-polarised, light settings): 74 to 89 s each on 4 vCPUs (AMD EPYC).", "r²SCAN single point, 2 runs (40 atoms, 144 k-points, spin-polarised): 4.5 to 8.3 min each on 4 vCPUs.", "r²SCAN single point, 2 runs (40 atoms, 390 k-points, spin-polarised): 2.6 to 15 min each on 16 vCPUs (Intel Xeon).", "r²SCAN relaxation, 3 runs (40 atoms, spin-polarised): from 10 min (84 k-points, 9 steps) to 49 min (144 k-points, 12 steps) on 16 vCPUs (Intel Xeon), summing to 75 min.", "r²SCAN single point with band energies (40 atoms, 144 k-points, bands at 107 k-points, spin-polarised): 3.5 min on 16 vCPUs (AMD EPYC).", "r²SCAN single point with density of states (40 atoms, 40 k-points, 320-point k-mesh for the density of states, spin-polarised): 2.2 min on 16 vCPUs (AMD EPYC).", "r²SCAN+SOC single point with density of states (40 atoms, 40 k-points, 320-point k-mesh for the density of states): 7.4 min on 16 vCPUs (AMD EPYC).", "Together these used 34 vCPU-hours."]}}